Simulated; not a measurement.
{"formula": "Ca5Al2Bi6", "space_group": "Pbam", "property": "electric field gradients and quadrupole couplings", "method": {"name": "r²SCAN+rVV10", "program": "dft", "known_error": "In our tests on 74 crystals, 83 quadrupole couplings of various elements lay typically 10% from the measured ones, and within 25% four times in five, though small ones can be far off."}, "notes": ["The gradients are for atoms at rest. Vzz is the tensor's principal value of largest size. A coupling is the size of eQVzz/h, for the isotope's tabulated quadrupole moment Q (Stone, IAEA, INDC(NDS)-0833, 2021, and for Bi arXiv:2503.19488). A site's number counts its element's sites in the structure's order. The gradients are calculated with harder PAW data than usual, which can change the gradients at elements other than Bi by about a tenth.", "Spin–orbit coupling is left out, which can move the gradients at and beside Bi. In our tests it moved some heavy elements' by next to nothing, and Bi's in Bi₂Se₃ by over half."], "caution": "Some of these results are doubtful; see the notes after them.", "structure": {"cell": {"a": 7.496, "b": 23.339, "c": 4.534}, "sites": [["Ca", "2a", 0, 0, 0], ["Ca", "4g", 0.0426, 0.4109, 0], ["Ca", "4g", 0.2344, 0.2457, 0], ["Al", "4h", 0.1867, 0.1215, 0.5], ["Bi", "4g", 0.0298, 0.8638, 0], ["Bi", "4h", 0.0076, 0.6883, 0.5], ["Bi", "4h", 0.2038, 0.5034, 0.5]], "relaxed_in": "r²SCAN+rVV10", "starting_structure": "a calculated one from the Materials Project"}, "values": {"sites": {"Ca1": {"Vzz_1e21_V_per_m2": -1.8, "asymmetry": 0.69, "isotope": "43Ca", "quadrupole_coupling_size_MHz": 1.77, "highest_NQR_line_MHz": 0.36}, "Ca2": {"Vzz_1e21_V_per_m2": 1.39, "asymmetry": 0.27, "isotope": "43Ca", "quadrupole_coupling_size_MHz": 1.37, "highest_NQR_line_MHz": 0.292}, "Ca3": {"Vzz_1e21_V_per_m2": -0.55, "asymmetry": 0.82, "isotope": "43Ca", "quadrupole_coupling_size_MHz": 0.541, "highest_NQR_line_MHz": 0.108}, "Al": {"Vzz_1e21_V_per_m2": 1.24, "asymmetry": 0.05, "isotope": "27Al", "quadrupole_coupling_size_MHz": 4.39, "highest_NQR_line_MHz": 1.32}, "Bi1": {"Vzz_1e21_V_per_m2": -57.6, "asymmetry": 0.57, "Vzz_axis": "at 89° to its shortest bond (to Al)", "isotope": "209Bi", "quadrupole_coupling_size_MHz": 588, "highest_NQR_line_MHz": 95.3}, "Bi2": {"Vzz_1e21_V_per_m2": 42.4, "asymmetry": 0.07, "Vzz_axis": "towards a neighbouring Al", "isotope": "209Bi", "quadrupole_coupling_size_MHz": 433, "highest_NQR_line_MHz": 72.1}, "Bi3": {"Vzz_1e21_V_per_m2": 76.1, "asymmetry": 0.54, "Vzz_axis": "along a (towards a neighbouring Bi)", "isotope": "209Bi", "quadrupole_coupling_size_MHz": 776, "highest_NQR_line_MHz": 126}}}, "ground_state": {"method": "r²SCAN+rVV10", "program": "dft", "energy_above_hull_meV_per_atom": 0, "magnetic_order": "none"}, "notes_on_the_results": {"notes": ["By Löwdin's projections, Bi1's p orbital along the axis of Vzz holds 1.47 electrons, and the two across it 1.15 each on average; Bi2's p orbital along the axis of Vzz holds 1.16 electrons, and the two across it 1.43 each on average; Bi3's p orbital along the axis of Vzz holds 1.00 electrons, and the two across it 1.36 each on average. These counts move charge from anions to cations, so they compare only between sites with like neighbours, and to about 0.03 electron. In our tests such counts followed large changes of a gradient, but not always those of about 10%.", "At Ca1, Ca2, Ca3 and Al, a coarser mesh of k-points may change the gradient by up to a quarter, or by 0.04 × 10²¹ V/m² where it is small.", "Where the asymmetry is near 1, Vzz's sign and axis say little."]}, "run_times": {"this_property": ["r²SCAN+rVV10 single point with electric field gradients, 2 runs (26 atoms, 800 eV cutoff): 79 s (80 k-points) and 1.8 min (144 k-points) on 16 vCPUs (AMD EPYC).", "r²SCAN+rVV10 single point (26 atoms, 140 k-points): 55 s on 16 vCPUs (AMD EPYC).", "Together these used 65 vCPU-minutes."]}}